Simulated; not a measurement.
{"formula": "Ca2MnPt3Si4", "space_group": "P-4m2", "property": "orbital make-up of the electronic states", "method": {"name": "r²SCAN, with Löwdin's projections of the states", "program": "our DFT code", "known_error": "In our tests on 61 crystals, our DFT code and VASP agreed within 0.05 eV on a centre and 1 point on a share nine times in ten, but another choice of orbitals often changes a share by 10 to 60% of itself, and typically moves a centre by 0.1 eV, or by 0.3 for an early metal's d and 0.7 for a metal's p."}, "notes": ["Our DFT code projects the states on free atoms' orbitals, made orthogonal by Löwdin's method, and our own script averages over energy, so counts and shares are approximate.", "A shell's centre is the mean energy of the middle 80% of its filled states, over all its element's atoms, and its marks are the means around their 10% and 90% points. Its count includes its share of the bonds, so a formally empty shell has one too.", "Energies are from the Fermi level, and states are counted down to −12 eV, or −17 for Si 3p. A shell may have gaps between its marks, so its centre is a mean and needn't be a level. Weight in a distant band can pull a mark far out, and the centre too.", "Densities of states are of both spins, and are converged to about 5%, except beside narrow peaks and in dips. Those at the Fermi level are averaged over about 0.1 eV, so beside a steep edge they take in its tail.", "The rest of the states lies in shells that aren't named, such as most elements' outer s, or in no orbital, as between the atoms. Most metals' empty p shells aren't projected on, so their neighbours' counts and shares take in part of that weight.", "The empty d shell of Ca is projected on for the shares, and not for the counts.", "The d shell of Ca is wide enough to take in part of the neighbours' states, so its weight at the Fermi level can be too high.", "These states are calculated without spin–orbit coupling, which would split Pt 5d.", "The remaining notes are on the crystal's structure and ground state.", "r²SCAN can give a metal moments that are too large, or that the real one lacks, and can choose the wrong order."], "caution": "The crystal's structure or ground state is in some doubt; see the notes after the results.", "structure": {"cell": {"a": 4.114, "c": 10.244}, "sites": [["Ca", "2g", 0, 0.5, 0.2511], ["Mn", "1a", 0, 0, 0], ["Pt", "1b", 0.5, 0.5, 0], ["Pt", "2g", 0, 0.5, 0.6251], ["Si", "1c", 0.5, 0.5, 0.5], ["Si", "1d", 0, 0, 0.5], ["Si", "2g", 0, 0.5, 0.863]], "relaxed_in": "r²SCAN", "starting_structure": "a calculated one from the Alexandria database"}, "values": {"filled_shells": {"Mn 3d": {"electrons_per_atom": 5.7, "centre_eV": -2.85, "lower_mark_eV": -4.7, "upper_mark_eV": -0.9}, "Pt 5d": {"electrons_per_atom": 9.0, "centre_eV": -4.42, "lower_mark_eV": -6.4, "upper_mark_eV": -2.2}, "Si 3p": {"electrons_per_atom": 3.2, "centre_eV": -3.71, "lower_mark_eV": -7.1, "upper_mark_eV": -0.6}}, "states_at_the_fermi_level_per_eV_per_atom": 0.44, "mean_states_per_eV_per_atom_in_ranges_from_the_fermi_level": {"−1.5 to 0 eV": 0.47, "−0.3 to 0 eV": 0.41, "0 to 0.3 eV": 0.42, "0 to 1.5 eV": 0.4}, "shares_at_the_fermi_level_percent": {"Si 3p": 38, "Pt 5d": 18, "Mn 3d": 16, "Ca 3d": 15, "the rest": 13}, "states_at_the_fermi_level_per_eV_per_atom_of_its_element": {"Ca 3d": 0.34, "Mn 3d": 0.68, "Pt 5d": 0.26, "Si 3p": 0.42}}, "ground_state": {"method": "r²SCAN", "program": "our DFT code", "energy_above_hull_meV_per_atom": 0, "magnetic_order": "antiferromagnetic"}, "notes_on_the_results": {"notes": ["Within 1.5 eV of the Fermi level the density of states, per eV and atom and averaged over about 0.1 eV, is highest (0.58) at +1.45 eV. Within 1.5 eV of the Fermi level it is lowest (0.30) at +0.40 eV.", "The remaining notes are on the crystal's structure and ground state.", "In its magnetic order, a distortion shifts atoms by up to 0.01 Å, which is averaged out in the structure that is given."]}, "run_times": {"this_property": ["Our DFT code, r²SCAN single point with density of states, 2 runs (20 atoms, 225 k-points, 1,296-point k-mesh for the density of states, spin-polarised): 2.8 to 3.0 min each on 16 vCPUs (AMD EPYC).", "Of these, the runs added for the analysis of the shells (methods run: r²SCAN) used 44 vCPU-minutes.", "Of these, the runs added for the analysis of the Fermi level (methods run: r²SCAN) used 47 vCPU-minutes.", "A calculation may also rest on runs that weren't added for it."]}}